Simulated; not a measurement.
{"formula": "HoMn2", "space_group": "P6_3/mmc", "property": "relaxed structure and formation energy", "method": {"name": "r²SCAN", "program": "our DFT code", "known_error": "On magnetic metals in our tests, it missed measured formation enthalpies by 0.08 eV per atom and volumes by 2% on average. Its competing phases and elements may have used any of our builds. Put on one zero, their energies agreed within 0.13 meV per atom in nine of ten, but about one magnetic run in fifty ended in another state."}, "notes": ["A learned potential took the relaxation's first steps, and DFT finished it. No distortion of lower symmetry was looked for, except any that an order of spins or orbitals brings, so the crystal may be unstable against one.", "The hull is built from a list of measured and predicted phases of these elements, in the same method. Most of those were relaxed by a learned potential and then loosely by DFT, which in a few left the potential's cell as it was.", "The states at the Fermi level are averaged over about 0.1 eV.", "A label such as Mn1 counts that element's sites, in the structure's order.", "A real form can lie above another if it is made at high pressure or temperature. DFT can also misrank two forms, as r²SCAN puts rutile above anatase, and hcp Co above bcc.", "Ho is calculated as trivalent, with its 4f electrons held in the core, so their moment and levels are left out. Its PAW file is pslibrary's, regenerated with an added f projector that was set by agreement with VASP.", "Holding 4f in the core leaves false steps in formation energy from one lanthanide to the next. The energy above the hull mostly cancels these steps. A frozen 4f shell overstates the lanthanides' contraction.", "r²SCAN can give a metal moments that are too large, or that the real one lacks, and can choose the wrong order.", "r²SCAN's large moments on Mn made several metals' volumes over 5% too large in our tests."], "caution": "Some of these results are doubtful; see the notes after them.", "values": {"formation_energy_eV_per_atom": -0.098, "energy_above_hull_meV_per_atom": 11, "band_gap_eV": 0.0, "states_at_fermi_level_per_eV_per_atom": 0.77, "unenhanced_sommerfeld_coefficient_mJ_per_K2_per_mol_of_atoms": 1.8, "density_g_per_cm3": 7.73, "volume_Å3_per_atom": 19.68, "magnetic_order_without_4f_moments": "antiferromagnetic", "kind_of_order_is_decided_in_this_method": true, "net_moment_without_4f_moments_μB_per_formula_unit": 0.0, "dimensions_of_bonding": 3, "is_polar": false, "nearest_neighbours_Å": {"Mn–Mn": 2.73, "Ho–Mn": 3.22}, "neighbours": {"Ho": "12 Mn (3 at 3.22 and 9 at 3.23 Å) and 4 Ho (3 at 3.37 and 1 at 3.39 Å)", "Mn1": "6 Mn at 2.76 Å and 6 Ho at 3.22 Å [icosahedron]", "Mn2": "6 Mn (2 at 2.73 and 4 at 2.76 Å) and 6 Ho at 3.23 Å [icosahedron]"}, "lowest_mixture_of_other_formulas": [{"formula": "Ho6Mn23", "space_group": "Fm-3m", "share_of_atoms": 0.841, "formation_energy_eV_per_atom": -0.113, "structure_is_from": "the Materials Project"}, {"formula": "Ho", "share_of_atoms": 0.159}], "energy_above_that_mixture_meV_per_atom": -3}, "measured": ["The measured ordered moment of its Ho atoms is 9.4 μB, by neutron diffraction, on a powder (Hardman et al., Journal of Applied Physics, 1982). The calculation holds the 4f electrons of Ho in the core, and so leaves out their moments. The order that was measured isn't listed here, so this moment says nothing for or against the calculated order.", "The measured Curie temperature is 26 K, from the bulk magnetisation (Hardman et al., Journal of Applied Physics, 1982). The calculation holds the 4f electrons of Ho in the core, and so leaves out their moments.", "Measured on HoMn2 (Fd-3m): volume 17.58 Å³/atom (diffraction).", "Measured on HoMn2 (Fd-3m): volume 17.29 Å³/atom (diffraction)."], "structure": {"cell": {"a": 5.498, "c": 9.02}, "sites": [["Ho", "4f", "1/3", "2/3", 0.0622], ["Mn", "2a", 0, 0, 0], ["Mn", "6h", 0.8325, 0.665, 0.25]], "relaxed_in": "r²SCAN", "before_relaxation": {"source": "a calculated one from the Materials Project", "space_group": "P6_3/mmc", "cell": {"a": 5.078, "c": 8.414}, "sites": [["Ho", "4f", "1/3", "2/3", 0.063], ["Mn", "2a", 0, 0, 0], ["Mn", "6h", 0.8315, 0.663, 0.25]]}}, "notes_on_the_results": {"notes": ["The formation energy is relative to hcp Ho (taken without spin, though weak 5d moments would lower that metal by about 20 meV per atom in r²SCAN with 4f frozen) and antiferromagnetic δ-Mn (lower in r²SCAN than its usual form).", "The crystal lies 11 meV per atom above another structure of this formula, a measured one (COD 1541173) in space group Fd-3m. That structure has a formation energy of −0.108 eV per atom and 19.6 Å³ per atom, and is listed with 6 atoms in its primitive cell. On its own mesh of k-points, that structure's gap is zero in r²SCAN.", "The relaxed crystal is itself among the listed phases, one from the Materials Project, and the Materials Project or the COD lists a sample in its space group.", "A non-collinear magnetic order, of which none was calculated, is likely to be lower.", "In its magnetic order, a distortion strains the crystal by up to 0.5% and shifts atoms by up to 0.09 Å, which is averaged out in the structure that is given."]}, "run_times": {"relaxation_and_ground_state": ["The learned potential PET-OMat, first guess at the structure, which DFT may not use (12 atoms): 9 s on 4 vCPUs (AMD EPYC).", "Our DFT code, r²SCAN single point, 5 runs (12 atoms, spin-polarised): from 25 s (75 k-points) to 54 s (320 k-points, light settings) on 4 vCPUs (AMD EPYC), summing to 3.3 min.", "Our DFT code, r²SCAN relaxation, 7 runs (spin-polarised): from 11 s (12 atoms, 245 k-points, 2 steps) to 77 s (24 atoms, 90 k-points, 7 steps) on 16 vCPUs (AMD EPYC), summing to 5.2 min.", "Our DFT code, r²SCAN single point, 6 runs (12 atoms, spin-polarised, light settings): from 15 s to 32 s (both of those: 245 k-points) on 4 vCPUs (AMD EPYC), summing to 2.1 min.", "Our DFT code, r²SCAN single point, 38 runs (spin-polarised): from 10 s (12 atoms, 245 k-points, light settings) to 1.9 min (24 atoms, 192 k-points) on 16 vCPUs (AMD EPYC), summing to 16 min.", "Our DFT code, r²SCAN single point with band energies (24 atoms, 192 k-points, bands at 120 k-points, spin-polarised): 1.9 min on 16 vCPUs (AMD EPYC).", "Together these used 6.6 vCPU-hours."]}}